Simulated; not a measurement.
{"formula": "Zn3GaAlSe6", "space_group": "R3", "property": "elastic stiffness", "method": {"name": "r²SCAN, from the stresses under strains of about 1% with the atoms relaxed, at 0 K", "program": "dft", "known_error": "In our tests of r²SCAN on semiconductors and insulators without moments, the bulk modulus was typically 6% from the measured one (167 crystals), and the shear modulus 4%, mostly too high (57)."}, "notes": ["The constants are the independent ones, in Voigt's notation, with x along a and y in the plane of a and b.", "The first three moduli are a polycrystal's, as Hill's means of Reuss's and Voigt's bounds, and they give the sound speeds and the Debye temperature. The hydrostatic bulk modulus is a single crystal's, in the limit of zero pressure. The minimum conductivity is Cahill's estimate of what vibrations alone would carry in the same solid fully disordered, at high temperature, and isn't the crystal's.", "An elastically stable crystal can still have unstable vibrations.", "The remaining notes are on the crystal's structure and ground state.", "The gap in r²SCAN is typically 20 to 30% too narrow, by our tests."], "values": {"bulk_modulus_GPa": 46.1, "shear_modulus_GPa": 26.1, "young_modulus_GPa": 66.0, "poisson_ratio": 0.26, "elastically_stable": true, "elastic_constants_GPa": {"C11": 78.0, "C12": 30.4, "C13": 23.2, "C33": 108, "C44": 23.5, "C14": 0.0, "C15": -0.1}, "density_g_per_cm3": 4.83, "hydrostatic_bulk_modulus_GPa": 45.9, "bulk_modulus_bounds_GPa": [45.9, 46.4], "shear_modulus_bounds_GPa": [25.6, 26.6], "universal_anisotropy_index": 0.21, "bulk_over_shear_modulus": 1.76, "young_moduli_along_x_y_z_GPa": [64.2, 64.2, 98.1], "linear_compressibilities_along_x_y_z_per_TPa": [7.98, 7.98, 5.83], "longitudinal_sound_speed_km_per_s": 4.09, "transverse_sound_speed_km_per_s": 2.33, "mean_sound_speed_km_per_s": 2.59, "debye_temperature_K": 267, "minimum_lattice_thermal_conductivity_W_per_m_K": 0.59}, "structure": {"cell": {"a": 6.867, "c": 19.354}, "sites": [["Zn", "9b", 0.0057, 0.3154, 0], ["Ga", "3a", 0, 0, 0.1647], ["Al", "3a", 0, 0, 0.5006], ["Se", "3a", 0, 0, 0.2907], ["Se", "3a", 0, 0, 0.6261], ["Se", "3a", 0, 0, 0.9478], ["Se", "9b", 0.0005, 0.3363, 0.127]], "relaxed_in": "r²SCAN", "starting_structure": "a calculated one, made by putting other elements into a structure from the Materials Project or the Crystallography Open Database and relaxing it with the learned potential PET-OMat"}, "ground_state": {"method": "r²SCAN", "program": "dft", "energy_above_hull_meV_per_atom": 22, "magnetic_order": "none"}, "run_times": {"this_property": ["r²SCAN relaxation in a fixed cell for the elastic constants, 5 runs (11 atoms, 81 k-points): from 8 s (1 step) to 48 s (5 steps) on 16 vCPUs (AMD EPYC), summing to 2.9 min."]}}